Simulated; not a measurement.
{"formula": "Cs2BaCu2H6", "space_group": "C2/m", "property": "band gap", "method": {"name": "HSE06, without phonons or spin–orbit coupling, but for the values that name the coupling", "program": "dft", "known_error": "In our tests on 80 compounds of Cu or Ag, HSE06 missed the measured gap by 0.35 eV on average, and was usually too narrow."}, "notes": ["HSE06's band edges were sought on its k-mesh, at points where the ground state's bands lie at or near their edges, and where its own levels pointed to a narrower gap. So a place that symmetry doesn't fix is usually taken from those bands, and is only rough.", "Coordinates of k are in the reciprocal axes of the conventional cell."], "structure": {"cell": {"a": 10.748, "b": 5.929, "c": 7.868, "beta": 113.59}, "sites": [["Cs", "4i", 0.1981, 0, 0.6422], ["Ba", "2a", 0, 0, 0], ["Cu", "4i", 0.4373, 0, 0.231], ["H", "4i", 0.2756, 0, 0.1537], ["H", "8j", 0.0229, 0.2703, 0.2752]], "relaxed_in": "r²SCAN", "starting_structure": "a calculated one from the Alexandria database"}, "values": {"band_gap_eV": 2.39, "gap_type": "indirect, but nearly direct", "valence_top_at": "zone-boundary point k = (1, 0, 0)", "conduction_bottom_at": "near k = (0.67, 0, 0.06)", "least_direct_gap_eV": 2.4, "least_direct_gap_at": "zone-boundary point k = (1, 0, 0)", "band_gap_with_spin_orbit_eV": 2.38}, "ground_state": {"method": "r²SCAN", "program": "dft", "energy_above_hull_meV_per_atom": 101, "band_gap_eV": 1.47, "magnetic_order": "none"}, "notes_on_the_results": {"notes": ["At their nearest, the two edges' k-points lie 0.19 Å⁻¹ apart.", "The gap with spin–orbit coupling is HSE06's, less the 0.01 eV that the coupling takes from the gap in r²SCAN on this structure."]}, "run_times": {"this_property": ["HSE06 single point with band energies (11 atoms, 75 k-points, bands at 7 k-points): 27 s on 16 vCPUs (Intel Xeon).", "r²SCAN+SOC single point with band energies (11 atoms, 48 k-points, with a search for the band edges over many further k-points): 11 s on 16 vCPUs (Intel Xeon).", "Together these used 10 vCPU-minutes.", "Of these, the runs added for a study of the band edges with spin–orbit coupling (methods run: r²SCAN+SOC) used 2.9 vCPU-minutes.", "A calculation may also rest on runs that weren't added for it."]}}